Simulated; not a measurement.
{"formula": "BaFeIrP2", "space_group": "I-4m2", "property": "magnetic moments under pressure", "method": {"name": "r²SCAN, from cells of slightly less and more volume with the shape and atoms relaxed, at 0 K", "program": "dft", "known_error": "In our tests of r²SCAN on three strongly magnetic metals, the net moment's fall with pressure was within 12% of the measured one in two of them, but three times too small in YFe₂, and in 29 crystals whose d ln m/d ln V was 1 or more, another meta-GGA found no magnetic order in half, and typically differed by a factor of two in the rest."}, "notes": ["The values leave out spin–orbit coupling.", "The remaining notes are on the crystal's structure and ground state.", "r²SCAN puts the magnetic metals Cr, Fe and Co too low in energy beside many of their compounds, so one that has been made can seem unstable, most of all where that element is among its competing phases.", "r²SCAN can give a metal moments that are too large, or that the real one lacks, and can choose the wrong order."], "caution": "Some of these results are doubtful; see the notes after them.", "values": {"log_moment_slope_with_log_volume": 1.6, "hydrostatic_bulk_modulus_GPa": 79.5}, "structure": {"cell": {"a": 3.96, "c": 12.5}, "sites": [["Ba", "2a", 0, 0, 0], ["Fe", "2c", 0, 0.5, 0.25], ["Ir", "2d", 0, 0.5, 0.75], ["P", "4e", 0, 0, 0.3455]], "relaxed_in": "r²SCAN", "starting_structure": "a calculated one from the Open Quantum Materials Database"}, "ground_state": {"method": "r²SCAN", "program": "dft", "energy_above_hull_meV_per_atom": 30, "magnetic_order": "antiferromagnetic"}, "notes_on_the_results": {"notes": ["With 2% less and more volume (steps of 0.02 in ln V), and the shape and atoms relaxed, in the same magnetic order, the pressure changes by +1.65 and −1.53 GPa, which is a bulk modulus of 79.5 GPa. Each 1% of volume changes a by 0.32% and c by 0.37%.", "The integral of the spin density's size, which is 0.57 μB per atom, changes by −3.57% when squeezed and by +2.85% when stretched, so d ln m/d ln V is 1.60.", "Its elastic constants didn't settle whether the structure is mechanically stable, and these results are for it with its symmetry kept.", "The remaining notes are on the crystal's structure and ground state.", "In its magnetic order, a distortion strains the crystal by up to 0.4%, which is averaged out in the structure that is given."]}, "run_times": {"this_property": ["r²SCAN relaxation in a fixed cell, 8 runs (10 atoms, 504 k-points, spin-polarised): from 21 s (1 step) to 3.6 min (3 steps) on 16 vCPUs (AMD EPYC), summing to 6.8 min."]}}